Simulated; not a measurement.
{"defect": "a dangling bond on Si, backed by three O", "passivant": "P in place of the Si", "place": "3.6 Å into the amorphous SiO₂ from interface 2, strained Si₀.₇₅Ge₀.₂₅(001) under SiO₂", "stack": "SiO₂ on strained Si₀.₇₅Ge₀.₂₅(001)", "series": ["one dangling bond's passivants (at H113, a dangling bond on Si, backed by three O) in a stack of SiO₂ on strained Si₀.₇₅Ge₀.₂₅(001), by the passivant", "P in place of the Si on the dangling bonds in a stack of SiO₂ on strained Si₀.₇₅Ge₀.₂₅(001)", "P in place of the X (X is the site's own atom), at the dangling bond that H113 leaves in a stack of SiO₂ on Si(001) (model 3), and in stacks of the same bonding, by the channel's share of Ge"], "model": "The clean cell has 208 atoms and is 10.9 × 10.9 Å in the plane. It repeats 18 Å of Si₀.₇₅Ge₀.₂₅ and 12 Å of amorphous SiO₂, with no vacuum. In the plane the Si₀.₇₅Ge₀.₂₅ has r²SCAN's lattice constant of Si (a = 5.444 Å). The alloy is ordered, but its atoms that bond to the film's anions are all Si, and so are those that bear H. Its band edges are those of a 16-atom cell of another order, which in r²SCAN lay within 0.06 eV (about 10% of the gap) of the mean of six random 64-atom ones. The film is one small, fully bonded network of about 2.2 g/cm³, which stands in for the glass. The channel's atoms with one, two and three bonds to O number 2, 5 and 2 at interface 1, and 2, 5 and 0 at interface 2. The cell has the bonds of a model of SiO₂ on Si(001). That is one of 48 networks that were annealed by switching bonds under a model of springs, with six H atoms on chosen sorts of site. The learned potential PET-MAD relaxed the lowest, and r²SCAN chose among eight for a low energy, a clean gap, a small field in the channel and a usual density. The cell was aged until 47 anneals and pushes with PET-MAD proposed nothing that r²SCAN put 0.01 eV lower. r²SCAN then relaxed its atoms and its period. A real interface has many local structures, and this is only one. The disorder of so small a cell leaves a built-in field of about 0.5 V/nm in the film, in HSE06, which shifts its levels with depth. The alloy's order has two planes of pure Si and two of half Ge in turn, which a trend with depth will follow. The three planes beside interface 2 have no Ge.", "method": "Plane-wave PAW DFT in our DFT code, with waves that fade out about a cutoff of 510 eV and end at 561, the one k-point (¼, ¼, ¼) and 0.01 eV of Gaussian smearing. The meta-GGA r²SCAN and the screened hybrid HSE06 each relaxed all the atoms, at a fixed lattice. The learned potential PET-MAD, which knows no charge, relaxed 12 starts of the bare defect and 13 with the passivant, and proposed their forms. Rough neutral single points, and then the relaxed states' orbitals, suggested which charges could be stable with the Fermi level between about -1.6 and 2.5 eV on HSE06's scale below. No charge past ±4 was tried, nor past ±2 in a cell that differs from the clean one only by an O atom or an added H. r²SCAN relaxed the likeliest forms, and any that were built by rule, with the charge +1, 0 or −1 when bare and 0 or −2 with the passivant. HSE06 relaxed the lowest of them, and further starts. Each charge's lowest state was then solved again with a free spin and a search for lower electronic states. A charge counts only if it stays at the defect, and its periodic images are removed by this study's own solution of Komsa and Pasquarello's model for layered dielectrics. The single points are only of the charges that HSE06 holds. So small a cell can't show a shallow level. A layer's band edges are calculated apart, in the same functional on a k-mesh, and lined up by the potential at its inner atoms. They are the bulk material's, and lack a thin layer's confinement, though a monolayer's are those of the lone sheet. A crystal's have r²SCAN's shift from spin–orbit coupling, which nothing else has, and a glass's lie in the tails of its bands. No energy has vibrations or temperature.", "known_errors": "Against 10 measured activation energies of H₂'s reaction with dangling bonds and of the H's loss, with zero-point terms, HSE06 was 0.35 eV off on average (16% of their size). That missed our marks, but beat predicting no change between like cases. The others' mean misses were: HISS 0.36 eV (17%), r²SCAN 0.39 eV (18%). At the Si and Ge of a channel, its barriers counted from H₂ in the gas were on average 0.33 eV too low (21%), and its energies to free an H atom 0.48 eV too high (18%). Some of the measured barriers count from H₂ dissolved in the oxide, which could move that first error by 0.1 eV (6%) either way. Those are all in Si, SiGe, SiC or SiO₂, and no other material's, passivant's or step's energy was checked. r²SCAN's anharmonic X–H stretches were on average 2.6% from 12 measured ones, some of them on free surfaces. That failed our check, as it did no better between like cases than predicting no change. Against 10 measured levels of dangling bonds at Si and SiC under SiO₂, HSE06 was 0.58 eV off on average (28% of the gap). That failed our check, as it did no better between like cases than predicting no change. On Si its +1/0 levels were on average 0.31 eV too low (28%), and its 0/−1 levels 0.13 eV too high (12%). On SiC those of a C adatom over a second-layer C, which may not be the measured centre, were 2.01 eV too high (62%). Against 46 measured levels of main-group defects in bulk crystals, placed in the middle of such stacks' channels, HSE06 gave a value for 43, and was 0.13 eV off on average (7% of the gap). That missed our marks, but beat predicting no change between like cases. Against 24 measured levels of transition metals placed likewise, HSE06 was 0.18 eV off on average (13% of the gap). That passed our check. Against 9 measured levels in insulators, which are less surely assigned, HSE06 gave a value for 7, and was 0.54 eV off on average (8% of the insulator's calculated gap), mostly too low. That missed our marks, but beat predicting no change between like cases. Against 36 measured valence offsets at insulators, HSE06 was 0.73 eV off on average (36% of their size), mostly too low. That missed our marks, but beat predicting no change between like cases. HSE06's isotropic hyperfine couplings were a median of 22% from 9 measured ones. That missed our marks, but beat predicting no change between like cases. A 4×4 k-mesh moved r²SCAN's formation energies of seven defects by up to 0.03 eV (about 1%) in a stack on Si that is 12 Å wide, and a Si vacancy's by 0.18 eV (about 5%) in one of 11 Å. The search for forms had one round unless the method says two, and it can miss a lower one, above all in a glass. After one round, a harder search put some charge over 0.1 eV lower in r²SCAN in 18 of 70 random defects, by 0.55 eV on average (19% of those formation energies) and up to 1.3. After two, a third round did so in 8 of 50 others, by 0.47 eV on average (23% of those formation energies) and up to 1.0. A state with fewer than two unpaired electrons had our DFT code's light search for lower electronic states, and its standard one lowered none of 180 such states. In 139 defects, VASP's r²SCAN levels on the same structures differed by 0.02 eV on average (0.8% of the first layer's HSE06 gap). In 73 cases drawn at random, a wider search from another seed found a passivated form over 0.1 eV lower in r²SCAN for 21, by up to 3.44 eV (74% of its binding energy). In 69 cases, VASP's r²SCAN binding energy on the same structures differed by 0.03 eV on average (0.5%).", "notes": ["Bare: In r²SCAN the search found a lower electronic state for charge −1, whose energy is given without a relaxation of its own.", "Bare: In charge 0 the atoms ended in different forms in HSE06 and r²SCAN, so part of their difference is one of structure.", "Bare: The defect may have further levels in its own layer's wider gap, since a charge whose orbital lies in the bands of Si₀.₇₅Ge₀.₂₅ can't be kept on it here.", "Bare: At a level outside the gap of Si₀.₇₅Ge₀.₂₅, one of the two charges would in time give its carrier to those bands. It stays at the defect here, since this thin cell's gap is wider or its own atoms hold it.", "With the passivant: Other charges were tried only in r²SCAN, which gave none that HSE06 took up. This cell can't show a shallow level.", "With the passivant: The defect may have further levels in its own layer's wider gap, since a charge whose orbital lies in the bands of Si₀.₇₅Ge₀.₂₅ can't be kept on it here."], "conventions": "Edges, levels and orbitals count from each functional's own valence edge of Si₀.₇₅Ge₀.₂₅, where that layer comes nearest to the bare defect. A built-in field makes that edge vary with depth, which moves any energy that changes the charge. A binding energy is what it takes to remove the passivant, and a reaction energy is negative where passivation gives energy off. A solid element has its r²SCAN structure, a dense k-mesh, and no spin unless it's Cr, Mn, Fe, Co or Ni. An energy at an edge or at mid-gap has the Fermi level there in Si₀.₇₅Ge₀.₂₅, and each defect in its lowest held charge. Atoms keep their numbers in the clean stack, added ones follow those, and z runs across the layers. Each near atom is at its periodic image nearest the defect, so a bond may cross the cell's edge. An IAO charge is an atom's charge in our DFT code's intrinsic atomic orbitals.", "band_edges_eV": {"HSE06": {"Si₀.₇₅Ge₀.₂₅": {"valence": 0.0, "conduction": 0.91}, "amorphous SiO₂": {"valence": -4.18, "conduction": 3.29}}, "HISS": {"Si₀.₇₅Ge₀.₂₅": {"valence": 0.0, "conduction": 1.17}, "amorphous SiO₂": {"valence": -4.69, "conduction": 3.85}}, "TASK": {"Si₀.₇₅Ge₀.₂₅": {"valence": 0.0, "conduction": 0.84}, "amorphous SiO₂": {"valence": -3.93, "conduction": 4.56}}, "r²SCAN": {"Si₀.₇₅Ge₀.₂₅": {"valence": 0.0, "conduction": 0.57}, "amorphous SiO₂": {"valence": -3.56, "conduction": 2.8}}, "G₀W₀ from HSE06, in the bulk crystal, on HSE06's scale, with no like correction to the defect's levels": {"known_error": "G₀W₀'s edges aren't shown to be better than the hybrids'. It has no vertex terms or vibrations, its gap of Si is 1.41 eV, or 26% over the 1.12 measured at room temperature, and a start from r²SCAN made seven crystals' gaps 6 to 15% narrower.", "Si₀.₇₅Ge₀.₂₅": {"valence": -0.55, "conduction": 0.63}}}, "reaction_energy_at_mid-gap_eV": {"exchanging atoms with black P and Si": {"HSE06": 0.85, "HISS": 1.01, "r²SCAN": 1.07}}, "effect on the gap of Si₀.₇₅Ge₀.₂₅": {"bare, it is neutral across the gap; with the passivant, it is neutral across the gap": ["HSE06", "r²SCAN"], "bare, it has a deep level in the gap; with the passivant, it is neutral across the gap": ["HISS"]}, "lowest_held_charges_as_the_Fermi_level_rises_through_that_gap": {"bare": {"HSE06": ["0"], "HISS": ["+1", "0"], "TASK": ["0"], "r²SCAN": ["0"]}, "passivated": {"HSE06": ["0"], "HISS": ["0"], "r²SCAN": ["0"]}}, "charge_transition_levels_eV": {"bare": {"+1/0": {"HSE06": -0.17, "HISS": 0.01, "TASK": -0.55, "r²SCAN": -0.5}}, "passivated": "No deep level was found."}, "agreement_of_the_functionals": {"all_give_the_reaction_with_the_elements_one_sign": true, "all_give_one_effect_on_the_gap": false}, "bare_at_mid-gap_in_HSE06": [{"charge": "0", "net_spin_moment_mu_B": 1, "atoms": [{"atom": "Si112", "bonds_angstrom": {"O195": 1.62, "O199": 1.626, "O151": 1.645}, "bond_angles_degrees": [105.6, 109.5, 112.3], "iao_charge": 1.4, "iao_charge_in_the_clean_stack": 1.59}], "largest_move_of_a_host_atom_angstrom": {"within 5 Å": 0.03, "beyond": 0.02}, "hirshfeld_spins": {"Si112": 0.7}, "hyperfine_couplings_MHz": [{"atom": "Si112", "isotope": "Si-29", "isotropic": -1169.2, "principal_values": [-1281.8, -1113.0, -1112.7]}, {"atom": "O199", "isotope": "O-17", "isotropic": -85.6, "principal_values": [-107.8, -75.2, -73.7]}, {"atom": "O195", "isotope": "O-17", "isotropic": -77.5, "principal_values": [-96.7, -68.5, -67.4]}, {"atom": "O151", "isotope": "O-17", "isotropic": -61.4, "principal_values": [-86.2, -49.5, -48.4]}], "localised_orbitals": [{"eV": -1.12, "spin": "up", "filling": 1.0, "share_on_the_near_atoms": 0.53, "largest_shares": {"Si112": 0.35, "O151": 0.06}}, {"eV": -1.08, "spin": "up", "filling": 1.0, "share_on_the_near_atoms": 0.4, "largest_shares": {"Si112": 0.26, "O151": 0.04, "O199": 0.04}}], "included_correction_for_periodic_images_eV": 0.0}], "passivated_in_HSE06": [{"charge": "0", "net_spin_moment_mu_B": 0, "atoms": [{"atom": "P209", "bonds_angstrom": {"O195": 1.617, "O199": 1.626, "O151": 1.647}, "bond_angles_degrees": [97.1, 99.6, 101.1], "iao_charge": 1.31}], "new_bonds_angstrom": {"O151–P209": 1.65, "O195–P209": 1.62, "O199–P209": 1.63}, "largest_move_of_a_host_atom_angstrom": {"within 5 Å": 0.16, "beyond": 0.07}, "included_correction_for_periodic_images_eV": 0.0, "near_atoms_angstrom": {"P209": [0.0, 0.0, 0.0], "O195": [-0.84, -0.97, -0.98], "O199": [-1.11, 0.23, 1.17], "O151": [0.95, -1.16, 0.68], "Si130": [2.29, -1.9, 0.1], "Si121": [-1.53, -1.49, -2.34], "Si129": [-2.0, 1.14, 2.19], "O143": [3.2, -0.73, -0.57], "O164": [1.83, -3.0, -0.99], "O145": [-1.42, -0.4, -3.52], "O189": [-2.69, 2.44, 1.49], "O154": [-1.11, 1.63, 3.43], "O176": [-3.07, -1.8, -2.02], "O147": [-0.86, -2.86, -2.87], "O178": [0.89, 3.94, 1.05], "O205": [1.17, -1.24, 3.86], "O161": [2.9, 0.62, 3.0]}}], "charges_tried_and_not_held_with_the_passivant": {"r²SCAN": {"−2": "an electron lay in the stack's own empty states, wholly or in part"}}, "run_times": ["r²SCAN relaxation in our DFT code, 8 runs (207 to 208 atoms): 37 to 282 s each on 16 vCPUs (AMD EPYC).", "search of the defect's forms with the learned potential PET-MAD, 2 runs (207 atoms): 178 to 266 s each on 16 vCPUs (AMD EPYC).", "r²SCAN single point with a search for lower states in our DFT code, 4 runs (207 to 208 atoms): 97 to 563 s each on 16 vCPUs (AMD EPYC).", "r²SCAN rough single points on the proposed forms in our DFT code, 4 runs (207 atoms): 17 to 107 s each on 16 vCPUs (AMD EPYC, Intel Xeon).", "HSE06 relaxation in our DFT code, 4 runs (207 to 208 atoms): 168 to 451 s each on 16 vCPUs (AMD EPYC).", "HSE06 single point with a search for lower states in our DFT code, 2 runs (207 to 208 atoms): 31 to 34 s each on one H100.", "HSE06 relaxation in our DFT code (207 atoms): 29 s on one H200.", "HSE06 single point with a search for lower states in our DFT code, 3 runs (207 atoms): 29 to 36 s each on one H200.", "HISS single point with a search for lower states in our DFT code, 4 runs (207 to 208 atoms): 42 to 62 s each on one H200.", "TASK single point with a search for lower states in our DFT code, 4 runs (207 to 208 atoms): 91 to 146 s each on 16 vCPUs (AMD EPYC).", "r²SCAN relaxation in our DFT code, 2 runs (207 atoms): 11 to 13 s each on one H100.", "r²SCAN single point with a search for lower states in our DFT code (207 atoms): 11 s on one H100.", "HSE06 relaxation in our DFT code (207 atoms): 15 s on one H100.", "HISS single point with a search for lower states in our DFT code (207 atoms): 53 s on one H100."]}